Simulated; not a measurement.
{"formula": "NbPd2Pt4", "space_group": "C2/m", "property": "orbital make-up of the electronic states", "method": {"name": "r²SCAN, with Löwdin's projections of the states", "program": "our DFT code", "known_error": "In our tests on 61 crystals, our DFT code and VASP agreed within 0.05 eV on a centre and 1 point on a share nine times in ten, but another choice of orbitals often changes a share by 10 to 60% of itself, and typically moves a centre by 0.1 eV, or by 0.3 for an early metal's d and 0.7 for a metal's p."}, "notes": ["Our DFT code projects the states on free atoms' orbitals, made orthogonal by Löwdin's method, and our own script averages over energy, so counts and shares are approximate.", "A shell's centre is the mean energy of the middle 80% of its filled states, over all its element's atoms, and its marks are the means around their 10% and 90% points. Its count includes its share of the bonds, so a formally empty shell has one too.", "Energies are from the Fermi level, and states are counted down to −12 eV, or −17 for Nb 4d. A shell may have gaps between its marks, so its centre is a mean and needn't be a level. Weight in a distant band can pull a mark far out, and the centre too.", "Densities of states are of both spins, and are converged to about 5%, except beside narrow peaks and in dips. Those at the Fermi level are averaged over about 0.1 eV, so beside a steep edge they take in its tail.", "The rest of the states lies in shells that aren't named, such as most elements' outer s, or in no orbital, as between the atoms. Most metals' empty p shells aren't projected on, so their neighbours' counts and shares take in part of that weight.", "These states are calculated without spin–orbit coupling, which would split Pt 5d."], "structure": {"cell": {"a": 8.85, "b": 3.921, "c": 6.259, "beta": 98.33}, "sites": [["Nb", "2a", 0, 0, 0], ["Pd", "4i", 0.2859, 0, 0.864], ["Pt", "4i", 0.1459, 0, 0.4217], ["Pt", "4i", 0.4329, 0, 0.2835]], "relaxed_in": "r²SCAN", "starting_structure": "a calculated one from the Alexandria database"}, "values": {"filled_shells": {"Nb 4d": {"electrons_per_atom": 4.0, "centre_eV": -3.44, "lower_mark_eV": -6.0, "upper_mark_eV": -0.7}, "Pd 4d": {"electrons_per_atom": 9.2, "centre_eV": -3.35, "lower_mark_eV": -5.6, "upper_mark_eV": -1.1}, "Pt 5d": {"electrons_per_atom": 8.9, "centre_eV": -3.45, "lower_mark_eV": -5.9, "upper_mark_eV": -0.9}}, "states_at_the_fermi_level_per_eV_per_atom": 0.77, "mean_states_per_eV_per_atom_in_ranges_from_the_fermi_level": {"−1.5 to 0 eV": 1.02, "−0.3 to 0 eV": 0.66, "0 to 0.3 eV": 0.77, "0 to 1.5 eV": 0.57}, "shares_at_the_fermi_level_percent": {"Pt 5d": 54, "Pd 4d": 17, "Nb 4d": 15, "the rest": 14}, "states_at_the_fermi_level_per_eV_per_atom_of_its_element": {"Nb 4d": 0.83, "Pd 4d": 0.44, "Pt 5d": 0.72}}, "ground_state": {"method": "r²SCAN", "program": "our DFT code", "energy_above_hull_meV_per_atom": 58, "magnetic_order": "none"}, "notes_on_the_results": {"notes": ["Within 1.5 eV of the Fermi level the density of states, per eV and atom and averaged over about 0.1 eV, is highest (1.28) at −1.20 eV. Within 1.5 eV of the Fermi level it is lowest (0.33) at +0.95 eV."]}, "run_times": {"this_property": ["Our DFT code, r²SCAN single point with density of states (7 atoms, 600 k-points, 3,564-point k-mesh for the density of states): 58 s on 16 vCPUs (Intel Xeon)."]}}